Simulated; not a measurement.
{"formula": "YSc5Zn6", "space_group": "Immm", "property": "electric field gradients and quadrupole couplings", "method": {"name": "r²SCAN", "program": "dft", "known_error": "In our tests on 74 crystals, 83 quadrupole couplings of various elements lay typically 10% from the measured ones, and within 25% four times in five, though small ones can be far off."}, "notes": ["The gradients are for atoms at rest. Vzz is the tensor's principal value of largest size. A coupling is the size of eQVzz/h, for the isotope's tabulated quadrupole moment Q (Stone, IAEA, INDC(NDS)-0833, 2021). A site's number counts its element's sites in the structure's order."], "caution": "Some of these results are doubtful; see the notes after them.", "structure": {"cell": {"a": 4.763, "b": 6.752, "c": 14.296}, "sites": [["Y", "2a", 0, 0, 0], ["Sc", "2d", 0.5, 0, 0.5], ["Sc", "4i", 0, 0, 0.3309], ["Sc", "4j", 0.5, 0, 0.1643], ["Zn", "4h", 0, 0.2285, 0.5], ["Zn", "8l", 0, 0.2613, 0.171]], "relaxed_in": "r²SCAN", "starting_structure": "a calculated one from the Alexandria database"}, "values": {"sites": {"Y": {"Vzz_1e21_V_per_m2": -1.64, "asymmetry": 0.33}, "Sc1": {"Vzz_1e21_V_per_m2": -0.95, "asymmetry": 0.42, "Vzz_axis": "along a", "isotope": "45Sc", "quadrupole_coupling_size_MHz": 5.04, "highest_NQR_line_MHz": 1.06}, "Sc2": {"Vzz_1e21_V_per_m2": 0.36, "asymmetry": 0.41, "Vzz_axis": "along b", "isotope": "45Sc", "quadrupole_coupling_size_MHz": 1.92, "highest_NQR_line_MHz": 0.404}, "Sc3": {"Vzz_1e21_V_per_m2": 0.54, "asymmetry": 0.3, "Vzz_axis": "along a", "isotope": "45Sc", "quadrupole_coupling_size_MHz": 2.89, "highest_NQR_line_MHz": 0.614}, "Zn1": {"Vzz_1e21_V_per_m2": -0.51, "asymmetry": 0.83, "isotope": "67Zn", "quadrupole_coupling_size_MHz": 1.5, "highest_NQR_line_MHz": 0.409}, "Zn2": {"Vzz_1e21_V_per_m2": -0.22, "asymmetry": 0.8, "isotope": "67Zn", "quadrupole_coupling_size_MHz": 0.635, "highest_NQR_line_MHz": 0.174}}}, "ground_state": {"method": "r²SCAN", "program": "dft", "energy_above_hull_meV_per_atom": 11, "magnetic_order": "none"}, "notes_on_the_results": {"notes": ["At Y, Zn1 and Zn2, a coarser mesh of k-points may change the gradient by up to a quarter, or by 0.04 × 10²¹ V/m² where it is small.", "Where the asymmetry is near 1, Vzz's sign and axis say little."]}, "run_times": {"this_property": ["r²SCAN single point with electric field gradients, 2 runs (12 atoms): 12 s (432 k-points) and 20 s (960 k-points) on 16 vCPUs (AMD EPYC)."]}}